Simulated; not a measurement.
{"material": "amorphous SiO₂/largely crystalline HfO₂ with an oxide layer of 50% Ba and 50% Y, at 3.6×10¹⁴ cations/cm²", "family": "thinner and thicker dipole layers between amorphous silica and largely crystalline hafnia", "design": {"dopant": "Y", "codopant": "Ba", "share": 50, "cations": 4}, "added_cations_1e14_per_cm2": {"Ba": 1.81, "Y": 1.81}, "method": "Learned potentials made this structure. NEP89 quenched the two films, and PET-MAD relaxed them, and then, with every mass set to 25 u, melted the middle of the stack at 5000 K, held it at 3200 K for 4.5 ps, cooled it to 1400 K in 9 ps and then to 100 K, and relaxed it. r²SCAN at 500 eV (PAW, Γ point, dipole correction) then relaxed it for up to 12 steps, towards 0.12 eV/Å. Atoms tagged 0 stayed where the potentials put them, and those tagged 2 moved as one body. The undoped stacks' and crystalline oxides' values were calculated beforehand in the DFT code, with the same PAW files. A threshold shift is the vacuum step of a blank, which is the same stack with a layer of HfO₂, less this stack's. The blank's layer has as many cations as this one. What HSE06 adds to the blank is taken from a blank with eight. No cell was tested for whether bonds still join the silica to the hafnia.", "check_against_measurements": "At this dose the method failed its check. With La, Al and Y, mean shifts from the blank were 0.165 V off, where predicting no shift gives 0.166, though the three came out in the measured order. From the stack with no layer, which wasn't the check's zero, they were 0.05 V off. The measured values were interpolated or scaled from other doses, and the other elements and quantities are unchecked at this one. No measured shift was compared for Ba. Measured with Y alone, in other stacks: −0.14 V for 0.1 nm of its oxide, and −0.22 V for 0.7 nm (Zheng et al., IEEE Transactions on Electron Devices, 2022).", "limits": "There is no silicon channel, gate metal or fixed charge, and the layer was put at the interface by hand. The potentials have no explicit long-range electrostatics. PET-MAD's energies favour large dipoles more than r²SCAN's do, so it probably exaggerates differences between layers. The slab's free faces can set its gap. The melt's height is fixed by an assumed volume for each oxide, which the added thickness mostly repeats.", "note": "This is one small glass. Its step scatters from glass to glass by 0.6 to 1.2 V, depending on the layer, so only the mean of many is a prediction. A state's shares are as the DFT code divides it among the atoms, and another division would give other shares.", "zero_of_the_shifts": "The blank only adds HfO₂ to HfO₂, which should shift nothing, yet its vacuum step lies 0.21 ± 0.05 V from that of the stack with no layer, for an unknown cause. So the zero of these shifts is unsure by about that much, and those from the blank were mostly more negative than the measured ones.", "threshold_shift_of_all_cells_V": {"mean": -0.535, "standard_error": 0.074, "cells": 128, "mean_from_the_stack_with_no_layer": -0.322}, "r2SCAN": {"vacuum_step_hafnia_less_silica_eV": -1.71, "slab_gap_eV": 4.071, "highest_filled_state_shares": {"O": 0.95, "Si": 0.04, "Hf": 0.0, "Ba": 0.0, "Y": 0.01}, "lowest_empty_state_shares": {"O": 0.39, "Si": 0.0, "Hf": 0.61, "Ba": 0.0, "Y": 0.0}, "threshold_shift_V": 0.59, "largest_force_left_eV_per_angstrom": 0.292, "dopants": {"Ba": {"effective_coordination_number": 5.78, "oxygen_bond_angstrom": 2.796, "share_of_its_oxygens_on_Si": 0.5, "share_of_its_oxygens_on_Hf": 0.58}, "Y": {"effective_coordination_number": 5.8, "oxygen_bond_angstrom": 2.248, "share_of_its_oxygens_on_Si": 0.5, "share_of_its_oxygens_on_Hf": 0.67}}, "Si_O_Si_bridges": 42, "oxygens_on_one_Si": 12, "O_O_bonds": 0}, "HSE06_on_that_structure": {"vacuum_step_hafnia_less_silica_eV": -1.817, "slab_gap_eV": 5.175}, "structure_from_the_learned_potentials": {"cell_angstrom": [10.5, 10.5, 28.0], "elements": "O O O O Si O O Si O O O Si O O Si O O Si O O O O O O O O O O Si O Si O Si O O Si O Si O O O O Si O Si O O Si O O Si Si Si O O Si O O O O O Si Si O Si Si O Si Si Si O O O O O O O O O O O Hf Hf O Hf Hf O O O O O O O O O O O O O Hf O Hf O Hf O O O Hf O O O O Hf O O O O O Hf O Hf O Hf Hf Hf Hf Hf Hf Hf Hf O O O Hf Hf O O Hf O O O Hf O Hf O O Ba O Ba Y O Y O", "tags": "101111010100111100110011010010011000100010010101010101110000000101001001112111112221212111222121222222121211122211112212112111112122122222221112111111111", "positions_angstrom": [[1.257, 1.71, 10.188], [8.316, 8.392, 5.539], [4.873, 3.752, 11.867], [1.262, 0.284, 12.662], [1.279, 1.67, 11.823], [8.905, 4.745, 12.355], [6.318, 6.711, 5.361], [4.258, 1.713, 15.235], [1.421, 1.264, 5.614], [6.655, 0.672, 10.174], [6.534, 1.057, 6.04], [5.37, 5.598, 6.052], [4.29, 9.707, 10.242], [4.35, 5.312, 9.82], [7.909, 0.891, 11.168], [0.14, 2.787, 12.294], [9.181, 1.003, 5.681], [1.27, 0.757, 8.912], [7.7, 10.392, 12.488], [7.93, 2.433, 11.726], [0.269, 9.429, 5.815], [5.67, 9.144, 5.847], [8.386, 7.305, 12.542], [3.206, 7.538, 9.032], [2.613, 5.385, 7.656], [6.644, 5.664, 11.234], [7.86, 4.992, 8.217], [8.038, 2.604, 7.397], [5.095, 5.239, 11.266], [3.978, 0.631, 5.815], [2.709, 4.539, 6.271], [9.072, 6.152, 10.197], [3.868, 7.777, 12.714], [3.137, 3.019, 6.568], [5.168, 0.045, 8.113], [8.206, 8.943, 8.44], [1.615, 9.705, 9.603], [0.126, 0.5, 6.198], [1.202, 4.577, 5.679], [2.591, 0.856, 7.985], [2.701, 2.467, 12.144], [9.595, 8.329, 7.861], [6.825, 8.054, 6.122], [4.282, 6.224, 12.332], [2.78, 1.459, 6.484], [4.349, 1.84, 10.061], [8.992, 4.563, 5.877], [8.201, 6.046, 11.592], [10.44, 6.802, 5.887], [4.978, 1.047, 12.439], [10.389, 5.257, 6.36], [2.955, 8.825, 10.009], [3.793, 6.082, 8.496], [9.419, 0.564, 10.767], [9.512, 3.646, 9.998], [4.275, 2.236, 11.65], [3.939, 5.173, 5.384], [8.042, 10.459, 7.874], [7.034, 8.044, 7.751], [0.086, 0.824, 7.81], [4.993, 6.322, 7.453], [9.786, 8.22, 6.246], [7.77, 4.099, 6.867], [8.25, 8.801, 10.017], [9.235, 4.966, 9.086], [5.14, 0.46, 9.658], [6.305, 4.276, 6.209], [5.329, 0.082, 6.49], [9.257, 3.348, 11.582], [7.97, 1.132, 6.762], [10.423, 5.112, 7.994], [2.784, 8.242, 11.55], [1.95, 1.739, 17.045], [4.281, 7.123, 18.994], [5.541, 7.084, 22.585], [1.582, 10.37, 18.657], [4.719, 3.53, 18.888], [4.45, 1.629, 16.915], [1.464, 3.698, 18.635], [5.098, 8.715, 13.129], [8.304, 1.832, 20.823], [1.584, 8.829, 22.211], [4.17, 0.08, 21.112], [6.864, 10.326, 18.382], [9.418, 3.582, 21.112], [5.757, 5.542, 18.436], [5.582, 5.327, 20.629], [9.771, 5.118, 16.724], [4.348, 8.829, 16.991], [4.419, 5.605, 16.962], [7.983, 7.078, 22.638], [2.732, 0.08, 22.636], [3.055, 5.33, 20.824], [3.302, 0.368, 15.03], [0.291, 7.082, 22.583], [7.364, 9.908, 15.36], [5.541, 3.58, 22.587], [0.334, 8.828, 20.626], [2.732, 3.58, 22.639], [1.583, 5.33, 22.211], [7.983, 0.079, 22.636], [6.836, 8.829, 22.213], [9.576, 0.142, 18.964], [1.584, 1.828, 22.212], [9.535, 9.065, 16.907], [0.332, 5.33, 20.625], [9.694, 7.051, 19.003], [0.2, 8.81, 18.499], [1.849, 8.962, 16.307], [3.055, 1.831, 20.823], [8.306, 8.829, 20.822], [8.303, 5.331, 20.821], [5.649, 8.746, 18.536], [1.63, 7.253, 18.487], [1.904, 5.537, 16.608], [5.758, 1.518, 14.765], [7.982, 3.581, 22.639], [5.582, 1.822, 20.63], [1.732, 9.39, 14.271], [0.331, 1.821, 20.627], [3.092, 7.149, 17.16], [4.334, 0.109, 18.96], [6.834, 1.828, 22.214], [2.996, 0.001, 17.237], [8.321, 0.176, 17.001], [0.468, 5.473, 18.329], [5.698, 1.669, 18.523], [8.632, 3.55, 17.232], [4.169, 3.581, 21.116], [0.537, 1.76, 18.471], [2.732, 7.08, 22.637], [5.583, 8.828, 20.629], [6.787, 7.246, 18.101], [9.42, 0.081, 21.11], [6.835, 5.33, 22.214], [3.055, 8.83, 20.822], [0.292, 3.582, 22.581], [4.17, 7.082, 21.113], [5.542, 0.081, 22.585], [0.291, 0.08, 22.583], [0.031, 8.658, 13.841], [6.142, 10.357, 13.723], [2.849, 7.698, 14.002], [9.42, 7.081, 21.11], [9.477, 3.537, 18.974], [7.233, 2.015, 17.338], [8.65, 7.338, 15.304], [3.527, 3.132, 15.023], [2.208, 4.756, 13.763], [9.534, 9.096, 11.738], [7.024, 4.628, 17.312], [3.124, 3.691, 17.225], [9.711, 1.762, 16.844]]}, "structure_after_r2SCAN": {"cell_angstrom": [10.5, 10.5, 28.0], "elements": "O O O O Si O O Si O O O Si O O Si O O Si O O O O O O O O O O Si O Si O Si O O Si O Si O O O O Si O Si O O Si O O Si Si Si O O Si O O O O O Si Si O Si Si O Si Si Si O O O O O O O O O O O Hf Hf O Hf Hf O O O O O O O O O O O O O Hf O Hf O Hf O O O Hf O O O O Hf O O O O O Hf O Hf O Hf Hf Hf Hf Hf Hf Hf Hf O O O Hf Hf O O Hf O O O Hf O Hf O O Ba O Ba Y O Y O", "tags": "101111010100111100110011010010011000100010010101010101110000000101001001112111112221212111222121222222121211122211112212112111112122122222221112111111111", "positions_angstrom": [[1.074, 1.803, 10.078], [8.316, 8.392, 5.539], [4.873, 3.69, 11.746], [1.064, 0.385, 12.448], [1.137, 1.801, 11.697], [8.876, 4.82, 12.354], [6.318, 6.711, 5.361], [3.964, 2.089, 14.671], [1.421, 1.264, 5.614], [6.541, 0.825, 10.137], [6.534, 1.057, 6.04], [5.37, 5.598, 6.052], [4.275, 9.702, 10.214], [4.332, 5.25, 9.767], [7.741, 1.006, 11.184], [0.005, 2.855, 12.276], [9.181, 1.003, 5.681], [1.27, 0.757, 8.912], [7.444, 10.491, 12.468], [7.78, 2.535, 11.778], [0.269, 9.429, 5.815], [5.67, 9.144, 5.847], [8.159, 7.341, 12.5], [3.178, 7.5, 9.15], [2.613, 5.385, 7.656], [6.619, 5.595, 11.131], [7.86, 4.992, 8.217], [8.038, 2.604, 7.397], [5.064, 5.189, 11.21], [3.978, 0.631, 5.815], [2.709, 4.539, 6.271], [9.081, 6.167, 10.195], [3.874, 7.679, 12.779], [3.137, 3.019, 6.568], [5.168, 0.045, 8.113], [8.206, 8.943, 8.44], [1.622, 9.744, 9.656], [0.126, 0.5, 6.198], [1.202, 4.577, 5.679], [2.591, 0.856, 7.985], [2.54, 2.606, 11.93], [9.595, 8.329, 7.861], [6.825, 8.054, 6.122], [4.268, 6.21, 12.239], [2.78, 1.459, 6.484], [4.191, 1.898, 9.86], [8.992, 4.563, 5.877], [8.122, 6.083, 11.543], [10.44, 6.802, 5.887], [4.632, 0.986, 12.146], [10.389, 5.257, 6.36], [2.935, 8.836, 10.069], [3.793, 6.082, 8.496], [9.235, 0.65, 10.794], [9.418, 3.646, 10.001], [4.078, 2.307, 11.44], [3.939, 5.173, 5.384], [8.042, 10.459, 7.874], [7.034, 8.044, 7.751], [0.086, 0.824, 7.81], [4.993, 6.322, 7.453], [9.786, 8.22, 6.246], [7.77, 4.099, 6.867], [8.142, 8.784, 10.004], [9.235, 4.966, 9.086], [5.043, 0.513, 9.629], [6.305, 4.276, 6.209], [5.329, 0.082, 6.49], [9.122, 3.397, 11.577], [7.97, 1.132, 6.762], [10.423, 5.112, 7.994], [2.765, 8.354, 11.698], [1.572, 2.079, 16.405], [3.927, 7.455, 18.34], [5.118, 7.428, 21.946], [1.195, 10.736, 18.044], [4.391, 3.908, 18.269], [4.084, 1.997, 16.361], [1.111, 4.008, 18.054], [5.052, 8.672, 13.161], [7.881, 2.177, 20.183], [1.161, 9.174, 21.572], [3.747, 0.425, 20.473], [6.487, 10.717, 17.978], [8.995, 3.927, 20.472], [5.38, 5.88, 17.82], [5.159, 5.671, 19.99], [9.494, 5.384, 16.036], [4.001, 9.177, 16.361], [4.115, 5.921, 16.307], [7.56, 7.423, 21.998], [2.308, 0.424, 21.996], [2.632, 5.675, 20.184], [3.156, 0.632, 14.489], [-0.132, 7.426, 21.944], [6.792, 10.102, 15.249], [5.118, 3.924, 21.947], [-0.089, 9.173, 19.987], [2.309, 3.924, 22.0], [1.16, 5.674, 21.572], [7.56, 0.424, 21.996], [6.413, 9.173, 21.573], [9.191, 0.484, 18.353], [1.161, 2.172, 21.572], [9.198, 9.411, 16.298], [-0.091, 5.675, 19.986], [9.331, 7.371, 18.323], [-0.094, 9.112, 17.833], [1.508, 9.311, 15.739], [2.632, 2.176, 20.183], [7.883, 9.174, 20.183], [7.88, 5.676, 20.182], [5.258, 9.116, 17.908], [1.288, 7.567, 17.761], [1.558, 5.782, 16.034], [5.502, 1.923, 14.283], [7.56, 3.926, 22.0], [5.159, 2.166, 19.99], [1.673, 9.423, 13.72], [-0.092, 2.166, 19.988], [2.782, 7.452, 16.388], [3.927, 0.438, 18.34], [6.412, 2.173, 21.574], [2.64, 0.357, 16.632], [7.982, 0.528, 16.609], [0.126, 5.786, 17.705], [5.326, 1.999, 17.941], [8.266, 3.884, 16.571], [3.746, 3.926, 20.476], [0.181, 2.108, 17.838], [2.309, 7.424, 21.997], [5.16, 9.172, 19.99], [6.424, 7.613, 17.53], [8.997, 0.425, 20.471], [6.412, 5.674, 21.574], [2.632, 9.174, 20.183], [-0.132, 3.926, 21.942], [3.747, 7.426, 20.473], [5.119, 0.426, 21.946], [-0.132, 0.425, 21.944], [0.16, 8.396, 13.303], [5.78, 10.536, 13.567], [2.843, 7.607, 14.072], [8.997, 7.425, 20.471], [9.08, 3.925, 18.324], [6.876, 2.394, 16.824], [7.816, 7.442, 15.287], [3.153, 3.463, 14.475], [1.257, 5.142, 13.563], [9.282, 9.154, 11.728], [6.747, 5.115, 16.644], [2.8, 3.999, 16.632], [9.344, 2.102, 16.236]]}, "run_times": ["melt and quench of 2 cells with the learned potential PET-MAD, 64 runs (153 atoms): 1,870 to 5,090 s each on 4 vCPUs (AMD EPYC, Intel Xeon).", "r²SCAN relaxation, 128 runs (153 atoms): 103 to 1,250 s each on 16 vCPUs (AMD EPYC, Intel Xeon).", "HSE06 single point, 4 runs (153 atoms): 381 to 768 s each on 16 vCPUs (AMD EPYC, Intel Xeon)."]}